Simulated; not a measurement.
{"formula": "Ca3Zn2In", "space_group": "Cmmm", "property": "optical response and colour of a metal", "method": {"name": "r²SCAN", "program": "dft", "known_error": "In our tests on 21 metals, its reflectance near 633 nm missed the measured one by 4 percentage points in the median, but by 19 to 28 in copper, TiN and AuAl₂, and in an earlier test by 38 in VN."}, "notes": ["The spectrum is that of independent particles, without local fields or spin–orbit coupling. The free electrons' damping isn't calculated, but taken as 0.1 eV. The transitions between bands are smeared by 0.1 eV, and their lifetimes, which would smooth peaks and dips, are left out.", "A reflectance is a flat surface's at normal incidence, and the colour is that of its mirror reflection in daylight. They and ε are means over polarisations. The film is free-standing and has that mean ε, and the sunlight is AM1.5G. The sphere is far smaller than the wavelength, and a value for a range is a mean over photon energy. The dip is the lowest clear local minimum from 390 to 750 nm, and its place is only rough.", "The lowest plasmon is taken as the first energy at which ε₁ rises through zero with an ε₂ under 2, or under 5 if that zero is sharp. The strongest peak of energy loss can lie far higher. Over 8 eV ε₁ often grazes zero, so the plasmon can be many eV wide, and another zero could have counted. Its energy hasn't been tested against measurement."], "structure": {"cell": {"a": 5.264, "b": 15.77, "c": 3.726}, "sites": [["Ca", "2a", 0, 0, 0], ["Ca", "4i", 0, 0.3276, 0], ["Zn", "4j", 0, 0.1626, 0.5], ["In", "2c", 0.5, 0, 0.5]], "relaxed_in": "r²SCAN", "starting_structure": "a calculated one from the Alexandria database"}, "values": {"unscreened_plasma_energy_of_free_electrons_eV": 5.72, "least_unscreened_plasma_energy_over_polarisations_eV": 5.49, "polarisation_of_plasmon_and_onset": "none, as they are those of the mean ε", "lowest_plasmon_eV": 11.5, "interband_onset_eV": null, "reflectance_percent": {"450 nm": 58, "550 nm": 55, "633 nm": 53, "650 nm": 54}, "permittivity_at_633_nm": {"ε1": -4.1, "ε2": 11}, "dip_in_reflectance": {"wavelength_nm": 630, "reflectance_percent": 53}, "interband_ε2": {"0.5 eV": 43, "0.75 eV": 19, "1 eV": 12, "1.25 eV": 7.5, "1.5 eV": 7.7, "2 eV": 11, "3 eV": 6.5, "5 eV": 4.3}, "plasmonic_quality_−ε1/ε2_at_633_nm": 0.36, "colour_CIELAB": {"L*": 79, "a*": 0, "b*": -3, "C*": 3}, "sunlight_absorbed_by_an_opaque_piece_percent": 32, "daylight_through_a_10_nm_film_percent": 35, "width_of_hyperbolic_range_eV": 0.0, "absorption_of_a_small_sphere_in_water_um2_per_um3": {"400 to 700 nm": 28, "700 to 1350 nm": 7.7}, "mean_interband_ε2_from_800_to_2500_nm": 16}, "ground_state": {"method": "r²SCAN", "program": "dft", "energy_above_hull_meV_per_atom": 45, "magnetic_order": "none"}, "notes_on_the_results": {"notes": ["The free electrons' plasma energy is 5.72 eV (5.5 along a, 5.7 along b and 6.0 along c). With the transitions between bands, the lowest plasmon lies at 11.50 eV, where the mean ε₁ rises through zero and ε₂, with the free electrons' part, is 0.24.", "Up to 8 eV, the mean ε₂ of the transitions between bands has local peaks of 11 at 2.1 eV and 2.7 at 7.4 eV. It is already over 1 at 0.3 eV, the lowest energy that is looked at, so no onset is given. A clear window, in which it stays under 1 just above the plasmon, is looked for only where the plasmon lies under 5 eV.", "At 633 nm, depending on the polarisation, it reflects 51% along a, 51% along b and 58% along c, a contrast of 7 points.", "The absorption of a small sphere of it in water has no strong, clear peak between 0.5 and 5 eV, but rises to 121 μm² per μm³ by 5 eV. The sphere's plasmon needs ε₁ near −3.5 and a small ε₂."]}, "run_times": {"this_property": ["r²SCAN single point with independent-particle optics (6 atoms, 384 k-points, 192-point k-mesh for the optics, 95 bands, k·p interpolation between the k-points): 74 s on 4 vCPUs (AMD EPYC)."]}}